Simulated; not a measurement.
{"formula": "FePt2Zn", "space_group": "I4/mmm", "property": "optical response and colour of a metal", "method": {"name": "r²SCAN", "program": "dft", "known_error": "In our tests on 21 metals, its reflectance near 633 nm missed the measured one by 4 percentage points in the median, but by 19 to 28 in copper, TiN and AuAl₂, and in an earlier test by 38 in VN."}, "notes": ["The spectrum is that of independent particles, without local fields or spin–orbit coupling. The free electrons' damping isn't calculated, but taken as 0.1 eV. The transitions between bands are smeared by 0.1 eV, and their lifetimes, which would smooth peaks and dips, are left out.", "A reflectance is a flat surface's at normal incidence, and the colour is that of its mirror reflection in daylight. They and ε are means over polarisations. The film is free-standing and has that mean ε, and the sunlight is AM1.5G. The sphere is far smaller than the wavelength, and a value for a range is a mean over photon energy. The dip is the lowest clear local minimum from 390 to 750 nm, and its place is only rough.", "These are the figures of the magnetic order that is given, and can change much with that order. The plasma energy and colour can be far off if the moments are false.", "The lowest plasmon is taken as the first energy at which ε₁ rises through zero with an ε₂ under 2, or under 5 if that zero is sharp.", "The remaining notes are on the crystal's structure and ground state.", "r²SCAN can give a metal moments that are too large, or that the real one lacks, and can choose the wrong order."], "values": {"unscreened_plasma_energy_of_free_electrons_eV": 5.72, "least_unscreened_plasma_energy_over_polarisations_eV": 5.16, "polarisation_of_plasmon_and_onset": "along c", "lowest_plasmon_eV": null, "interband_onset_eV": null, "reflectance_percent": {"450 nm": 53, "550 nm": 56, "633 nm": 54, "650 nm": 54}, "permittivity_at_633_nm": {"ε1": 3.4, "ε2": 25}, "dip_in_reflectance": {"wavelength_nm": 450, "reflectance_percent": 53}, "interband_ε2": {"0.5 eV": 25, "0.75 eV": 23, "1 eV": 24, "1.25 eV": 22, "1.5 eV": 21, "2 eV": 25, "3 eV": 19, "5 eV": 6.7}, "colour_CIELAB": {"L*": 79, "a*": -1, "b*": 2, "C*": 2}, "sunlight_absorbed_by_an_opaque_piece_percent": 41, "daylight_through_a_10_nm_film_percent": 19, "width_of_hyperbolic_range_eV": 0.0, "absorption_of_a_small_sphere_in_water_um2_per_um3": {"400 to 700 nm": 12, "700 to 1350 nm": 5.4}, "mean_interband_ε2_from_800_to_2500_nm": 23}, "structure": {"cell": {"a": 3.971, "c": 7.155}, "sites": [["Fe", "2a", 0, 0, 0], ["Pt", "4d", 0, 0.5, 0.25], ["Zn", "2b", 0, 0, 0.5]], "relaxed_in": "r²SCAN", "starting_structure": "a calculated one from the Alexandria database"}, "ground_state": {"method": "r²SCAN", "program": "dft", "energy_above_hull_meV_per_atom": 0, "magnetic_order": "ferromagnetic"}, "notes_on_the_results": {"notes": ["The free electrons' plasma energy is 5.72 eV (5.2 across c and 6.7 along c). The plasmon is given for light polarised along c, where the crystal conducts best. That polarisation's ε₁ first rises through zero at 1.87 eV, but with an ε₂ of 14 that is too damped to count as a plasmon. That polarisation has no plasmon up to 24 eV.", "Up to 8 eV, the mean ε₂ of the transitions between bands has a local peak of 25 at 2.0 eV. For light polarised along c, the ε₂ of the transitions between bands is already over 1 at 0.3 eV, the lowest energy that is looked at, so no onset is given.", "At 633 nm, by axis, ε is 4.1 + 30i across c and 1.9 + 14i along c. Depending on the polarisation, it reflects 58% across c and 46% along c, a contrast of 12 points.", "The absorption of a small sphere of it in water has no strong, clear peak between 0.5 and 5 eV, but rises to 74 μm² per μm³ by 5 eV. The sphere's plasmon needs ε₁ near −3.5 and a small ε₂.", "From 1.05 eV to 1.87 eV, ε₁ is negative for one polarisation and positive for another, and that is the widest of several such stretches. But to count as hyperbolic it has to be larger in size than ε₂ in both, and no such range is 0.05 eV wide. Within that stretch it comes nearest at 1.61 eV, where ε is 9.9 + 26i across c and −5.9 + 15i along c.", "The remaining notes are on the crystal's structure and ground state.", "Spin–orbit coupling takes the ground state's density of states at the Fermi level from 0.21 to 0.25 per eV per atom."]}, "run_times": {"this_property": ["r²SCAN single point with independent-particle optics (4 atoms, 3,888 k-points, 972-point k-mesh for the optics, 69 bands, k·p interpolation between the k-points, spin-polarised): 2.5 min on 4 vCPUs (Intel Xeon)."]}}